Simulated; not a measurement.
{"material": "amorphous La₂Hf₂O₇", "defect": "C in place of O", "method": "These results are calculated by density functional theory, in the hybrid HSE06 unless a key names another functional. The film is modelled by 6 periodic cells, with no surface, which were chosen from 8 for a low energy and a wide gap. First the learned potential PET-MAD-S 1.6 quenched them from the melt at about 80 K/ps, with springs to keep hot anions from pairing. r²SCAN then aged each by keeping whichever of over 100 local disturbances lowered it, and r²SCAN+rVV10 relaxed it to zero stress. Plain r²SCAN then relaxed its atoms once more. Each site is a random O atom of a cell. The film only relaxes about the defect, and isn't melted or annealed with it, so an impurity that was there during growth may be bonded otherwise. Our plane-wave PAW DFT code relaxed each charge at fixed volume and spin, first in r²SCAN (500 eV) from distorted starts and from the neighbouring charges' structures, and then in HSE06 (450 eV) from the best of those, at Γ. Spin–orbit coupling and zero-point motion are left out. Charged cells have Kumagai and Oba's correction, and vertical levels that of Gake et al., both in our own code, with the film's dielectric constants from perturbation theory in r²SCAN, at Γ in one to three of its cells.", "known_error": "In our tests, mostly on vacancies, H and main-group guests in oxides and nitrides, a site's thermodynamic level in HSE06 moved by 0.05 eV in VASP at the same structures (root mean square), by 0.2 in a cell four times as large, and by 0.2 with 60% more starts, which moved a mean of six sites by 0.1. Most hardly moved, and a few by 1 eV or more. Those starts moved HSE06's vertical levels by 0.4 eV, and formation energies in both HSE06 and r²SCAN by 0.2, apart from two sites in Si₃N₄. Where we compared them, HSE06's gaps of such cells lay from about 1.5 eV under measured ones (SiO₂ and AlN) to about 1 over (Nb₂O₅), so whether a level near an edge is in a real film's gap isn't settled.", "check_against_measurements": "In HSE06, eleven vertical levels in amorphous oxides were 0.9 eV from measured absorption, photoemission and detrapping energies (root mean square), which misses our bar of 0.6, though an absorption also has the attraction that these leave out. The error in a change was 1.2 eV, against 2.1 for predicting none. HSE06's thermodynamic levels in two silicate glasses failed against redox potentials in melts: under 80% of pairs were in order, and changes were worse than predicting none. A melt compensates each charge and these cells don't, and the errors follow the defect's charge, by about 1 eV for each unit.", "definitions": "A level is the Fermi level at which two relaxed charges are equal in energy, whatever barrier lies between them. A vertical level keeps the atoms of its first charge, and has no attraction between electron and hole. Each method's edges are its own highest filled and lowest empty levels of the same cell with nothing added. They can be tail states, and they and the film's own traps can lie on the miscoordinated atoms that a fast quench leaves. U is the level at which a charge gains an electron less that at which it loses one. It is given only at sites where every carrier is on or beside the defect, so its mean needn't be the difference of the mean levels. A carrier counts as spread if under about half of it lies in a sphere of 15 atoms' volume. So small a cell can't hold a shallow, hydrogen-like state. A state with no unpaired electron is spin-restricted. Each method has its own state of each charge, which is the lowest that it found, except that one with a spread carrier has to be 0.7 eV lower to count, and one with a carrier trapped elsewhere 0.5 eV. Charges that weren't tried can be lower, as the film itself can trap further carriers. A bond is any contact within 0.45 Å of the covalent radii's sum that no third atom bridges at over 80°. Formation energies have the Fermi level at the method's own valence edge, and exchange atoms with graphite and O₂ molecules. They leave out what the glass itself gained, where undoing the defect shows a gain. An atom's spin or share is that in its Voronoi cell.", "charges_tried": ["+2", "+1", "0", "−1", "−2"], "site": "2 of 6", "place_angstrom": [6.73, 4.14, 6.11], "bonds_of_the_O_that_was_there_in_r2scan": "La at 2.27, La at 2.40, La at 2.42, La at 2.52 Å", "the_host_cells_atoms_by_number_of_bonds_in_r2scan": {"Hf": {"5": 1, "6": 17, "7": 2}, "La": {"6": 1, "7": 10, "8": 9}, "O": {"3": 13, "4": 55, "5": 2}}, "structure_before_relaxing_made_from_the_r2scan_host": {"lattice_angstrom": [[11.857, -0.414, -0.099], [-0.416, 11.596, -0.217], [-0.102, -0.222, 11.508]], "positions_angstrom": {"Hf1": [1.47, 8.93, 4.31], "Hf2": [7.55, 11.41, 9.26], "Hf3": [2.29, 0.39, 5.08], "Hf4": [8.25, 9.56, 6.83], "Hf5": [4.91, 8.23, 5.99], "Hf6": [11.11, 3.63, 7.07], "Hf7": [2.68, 2.45, 7.59], "Hf8": [8.72, 3.78, 10.34], "Hf9": [5.84, 8.78, 2.05], "Hf10": [3.91, 6.33, 3.32], "Hf11": [2.47, 0.66, 10.66], "Hf12": [2.04, 5.89, 6.21], "Hf13": [1.35, 3.38, 4.1], "Hf14": [3.97, 5.89, 11.33], "Hf15": [1.48, 6.65, 9.42], "Hf16": [10.89, 9.5, 9.53], "Hf17": [10.26, 7.0, 11.41], "Hf18": [7.69, -0.51, 4.3], "Hf19": [4.22, 3.43, 1.7], "Hf20": [9.77, 8.72, 3.21], "La21": [5.21, -0.06, 6.84], "La22": [10.74, 7.18, 7.08], "La23": [10.96, 1.38, 10.07], "La24": [7.7, 6.03, 5.31], "La25": [7.95, 2.4, 7.23], "La26": [4.32, 0.1, 2.28], "La27": [1.73, 8.95, 0.97], "La28": [7.31, 5.66, 1.47], "La29": [10.96, 5.64, 3.89], "La30": [11.07, 0.12, 6.3], "La31": [4.85, 9.31, 10.22], "La32": [5.19, 2.8, 4.82], "La33": [0.51, 0.69, 2.02], "La34": [8.5, 10.74, 0.86], "La35": [9.25, 2.46, 13.62], "La36": [2.11, 9.68, 7.72], "La37": [7.42, 7.18, 9.24], "La38": [0.96, 4.46, 0.63], "La39": [5.74, 2.06, 10.44], "La40": [5.1, 4.9, 7.87], "O41": [9.47, 7.31, 1.72], "O42": [0.18, 6.56, 11.34], "O43": [2.83, 4.45, 7.37], "O44": [2.36, 5.15, 4.14], "O45": [7.68, 3.36, 12.08], "O46": [3.18, 9.29, 5.47], "O47": [6.01, 6.85, 7.01], "O48": [8.44, 7.58, 7.09], "O49": [0.46, 4.56, 5.57], "O50": [6.06, 12.42, 8.31], "O51": [9.37, 10.76, 10.06], "O52": [0.77, 7.41, 5.57], "O53": [10.29, 9.56, 7.52], "O54": [0.75, -0.14, 9.64], "O55": [4.74, 2.51, 7.17], "O56": [2.75, 0.4, 7.08], "O57": [2.85, 7.63, 10.77], "O58": [10.05, 2.2, 6.11], "O59": [8.96, -0.02, 7.62], "O60": [8.43, 0.64, 2.88], "O61": [0.64, 10.4, 5.58], "O62": [9.88, 5.11, 6.14], "O63": [6.47, 9.71, 5.75], "O64": [8.68, 4.9, 3.2], "O65": [0.57, 1.38, 4.38], "O66": [9.73, 7.69, 9.58], "O67": [5.12, 4.34, 0.11], "O68": [0.5, 8.48, 9.04], "O69": [8.51, 1.71, 10.03], "O70": [-0.65, 9.48, 0.07], "O71": [7.18, 9.48, 8.64], "O72": [-0.2, 3.97, 2.82], "O73": [-0.09, 8.36, 3.09], "O74": [9.03, 10.28, 4.98], "O75": [2.38, 5.06, 10.33], "O76": [3.85, 6.52, 5.47], "O77": [6.32, 11.29, 10.86], "O78": [8.59, 5.75, 10.93], "O79": [9.68, 7.43, 4.75], "O80": [12.14, 5.31, 7.94], "O81": [10.36, 10.38, 2.35], "O82": [3.57, -0.82, 9.81], "O83": [5.65, 10.54, 3.06], "O84": [0.52, 2.46, 7.78], "O85": [4.5, 9.31, 7.7], "O86": [6.87, 8.73, 0.28], "O87": [2.62, 2.49, 5.44], "O88": [9.87, 3.48, 8.65], "O89": [2.58, 7.15, 7.83], "O90": [4.27, 9.59, 1.01], "O91": [10.33, 0.79, 12.39], "O92": [1.82, 11.26, 0.56], "O93": [6.94, 0.99, 5.46], "O94": [1.8, 10.71, 3.19], "O95": [10.45, 3.43, 11.41], "O96": [7.0, 3.92, 9.13], "O97": [7.82, 9.27, 2.79], "O98": [5.08, 6.91, 1.48], "O99": [4.06, 1.74, 0.41], "O100": [5.15, 4.68, 3.15], "O101": [5.57, 7.63, 3.92], "O102": [2.45, 2.71, 2.51], "O103": [5.44, 2.16, 2.59], "O104": [2.64, 7.91, 2.95], "O105": [3.31, 2.07, 9.43], "O106": [3.05, 5.3, 1.53], "O107": [5.27, 6.45, 9.89], "O108": [12.99, 1.82, -0.18], "O109": [3.8, 12.15, 4.46], "C110": [6.73, 4.14, 6.11]}}, "gap_in_hse06_ev": 5.18, "gap_in_r2scan_ev": 4.05, "levels": [{"charges": "+2/+1", "above_valence_edge_in_hse06_ev": 2.86, "below_conduction_edge_in_hse06_ev": 2.33, "above_valence_edge_in_r2scan_ev": 2.09}, {"charges": "+1/0", "above_valence_edge_in_hse06_ev": 3.02, "below_conduction_edge_in_hse06_ev": 2.16, "above_valence_edge_in_r2scan_ev": 2.25}, {"charges": "0/−1", "above_valence_edge_in_hse06_ev": 3.77, "below_conduction_edge_in_hse06_ev": 1.42, "above_valence_edge_in_r2scan_ev": 2.83}, {"charges": "−1/−2", "above_valence_edge_in_hse06_ev": 3.64, "below_conduction_edge_in_hse06_ev": 1.55, "above_valence_edge_in_r2scan_ev": 2.86}, {"charges": "0/−2", "above_valence_edge_in_hse06_ev": 3.7, "below_conduction_edge_in_hse06_ev": 1.48, "above_valence_edge_in_r2scan_ev": 2.84}], "vertical_levels": [{"from_charge": "+2", "to_charge": "+1", "above_valence_edge_in_hse06_ev": 3.89, "below_conduction_edge_in_hse06_ev": 1.29}, {"from_charge": "+1", "to_charge": "+2", "above_valence_edge_in_hse06_ev": 1.73, "below_conduction_edge_in_hse06_ev": 3.46}, {"from_charge": "+1", "to_charge": "0", "above_valence_edge_in_hse06_ev": 4.06, "below_conduction_edge_in_hse06_ev": 1.12}, {"from_charge": "0", "to_charge": "+1", "above_valence_edge_in_hse06_ev": 1.93, "below_conduction_edge_in_hse06_ev": 3.26}, {"from_charge": "−1", "to_charge": "0", "above_valence_edge_in_hse06_ev": 1.86, "below_conduction_edge_in_hse06_ev": 3.32}, {"from_charge": "−1", "to_charge": "−2", "above_valence_edge_in_hse06_ev": 4.51, "below_conduction_edge_in_hse06_ev": 0.67}, {"from_charge": "−2", "to_charge": "−1", "above_valence_edge_in_hse06_ev": 2.76, "below_conduction_edge_in_hse06_ev": 2.42}], "u_by_charge_in_hse06_ev": {"+1": 0.16, "0": 0.75, "−1": -0.13}, "states_in_hse06": [{"charge": "+2", "unpaired_electrons": 2, "carriers": "on or beside the defect", "lowest_of_the_charges_tried_at_fermi_levels": "below 2.86 eV", "formation_energy_in_r2scan_ev": 4.03, "correction_included_in_hse06_ev": 0.29, "bonds_of_the_added_C": "O at 1.29, La at 2.56, La at 2.60, La at 2.63, La at 2.70 Å", "new_bonds_between_anions": ["O55–C110 at 1.29 Å"], "atoms_with_most_spin": [{"atom": "C110", "spin": 1.22}, {"atom": "O55", "spin": 0.34, "from_the_added_atom_angstrom": 1.3, "bonds": "C at 1.29, La at 2.51, La at 2.60, La at 2.63, La at 3.16 Å"}], "other_minima": [{"uncorrected_energy_over_this_in_hse06_ev": 0.38, "unpaired_electrons": 0}, {"uncorrected_energy_over_this_in_hse06_ev": 0.47, "unpaired_electrons": 0}], "unpaired_electrons_tried_in_either_method": [0, 2], "starts": {"HSE06": 3, "r²SCAN": 15}, "largest_force_ev_per_angstrom": 0.019, "relaxed_positions_of_atoms_that_moved_over_0.15_angstrom": {"Hf1": [1.6, 8.75, 4.39], "Hf3": [2.35, 0.21, 5.09], "Hf5": [4.8, 8.31, 5.92], "Hf7": [2.4, 2.42, 7.63], "Hf14": [3.9, 6.04, 11.42], "La25": [8.08, 2.2, 7.25], "La27": [1.74, 9.1, 1.0], "La32": [4.77, 2.96, 4.61], "La37": [7.46, 7.19, 9.42], "La40": [4.83, 5.18, 8.27], "O41": [9.59, 7.28, 1.81], "O43": [2.96, 4.32, 7.25], "O44": [2.77, 4.87, 4.41], "O46": [3.19, 9.76, 5.43], "O47": [5.69, 6.76, 6.81], "O48": [8.29, 7.48, 7.18], "O52": [0.65, 7.34, 5.63], "O55": [5.64, 3.04, 6.97], "O67": [5.1, 4.48, 0.03], "O73": [-0.11, 8.39, 3.3], "O76": [3.21, 7.18, 5.2], "O79": [9.5, 7.39, 4.8], "O84": [0.45, 2.47, 7.92], "O87": [2.55, 2.37, 5.55], "O89": [2.71, 6.96, 7.89], "O92": [1.87, 11.41, 0.57], "O96": [6.98, 4.11, 9.25], "O100": [5.2, 4.76, 3.03], "O104": [2.53, 7.83, 2.79], "O105": [3.45, 2.1, 9.27], "O107": [5.21, 6.73, 10.01], "C110": [6.33, 3.96, 6.38]}}, {"charge": "+1", "unpaired_electrons": 1, "carriers": "on or beside the defect", "lowest_of_the_charges_tried_at_fermi_levels": "above 2.86 eV and below 3.02 eV", "formation_energy_in_r2scan_ev": 6.12, "correction_included_in_hse06_ev": 0.07, "bonds_of_the_added_C": "O at 1.37, La at 2.46, La at 2.50, La at 2.51, La at 2.56 Å", "new_bonds_between_anions": ["O55–C110 at 1.37 Å"], "atoms_with_most_spin": [{"atom": "C110", "spin": 0.62}, {"atom": "O55", "spin": 0.15, "from_the_added_atom_angstrom": 1.4, "bonds": "C at 1.37, La at 2.43, La at 2.46, La at 2.58 Å"}], "unpaired_electrons_tried_in_either_method": [1, 3], "starts": {"HSE06": 1, "r²SCAN": 17}, "largest_force_ev_per_angstrom": 0.016, "relaxed_positions_of_atoms_that_moved_over_0.15_angstrom": {"Hf7": [2.43, 2.45, 7.58], "La24": [7.65, 5.93, 5.46], "La32": [5.28, 2.69, 4.58], "La40": [4.92, 5.18, 8.08], "O55": [5.56, 3.11, 6.99], "O96": [7.0, 4.03, 9.26], "O103": [5.49, 2.16, 2.4], "O105": [3.41, 2.05, 9.24], "O107": [5.25, 6.67, 10.0], "C110": [6.36, 4.04, 6.37]}}, {"charge": "0", "unpaired_electrons": 0, "carriers": "on or beside the defect", "lowest_of_the_charges_tried_at_fermi_levels": "above 3.02 eV and below 3.70 eV", "formation_energy_in_r2scan_ev": 8.37, "bonds_of_the_added_C": "O at 1.48, La at 2.31, La at 2.42, La at 2.44, La at 2.48 Å", "new_bonds_between_anions": ["O55–C110 at 1.48 Å"], "other_minima": [{"uncorrected_energy_over_this_in_hse06_ev": 0.97, "unpaired_electrons": 2}], "unpaired_electrons_tried_in_either_method": [0, 2], "starts": {"HSE06": 2, "r²SCAN": 18}, "largest_force_ev_per_angstrom": 0.026, "relaxed_positions_of_atoms_that_moved_over_0.15_angstrom": {"Hf1": [1.58, 8.76, 4.38], "Hf3": [2.35, 0.22, 5.11], "Hf5": [4.8, 8.35, 5.91], "Hf7": [2.43, 2.45, 7.63], "La24": [7.51, 5.85, 5.45], "La28": [7.25, 5.55, 1.55], "La29": [10.81, 5.65, 3.91], "La32": [4.88, 3.0, 4.68], "La37": [7.45, 7.19, 9.41], "La40": [5.03, 5.03, 8.1], "O43": [2.94, 4.36, 7.28], "O44": [2.78, 4.88, 4.39], "O46": [3.15, 9.77, 5.42], "O47": [5.71, 6.89, 6.84], "O48": [8.31, 7.46, 7.21], "O52": [0.64, 7.34, 5.62], "O55": [5.6, 2.95, 6.97], "O73": [-0.12, 8.4, 3.29], "O76": [3.23, 7.19, 5.19], "O79": [9.53, 7.39, 4.82], "O87": [2.56, 2.38, 5.56], "O96": [7.01, 4.0, 9.3], "O100": [5.23, 4.8, 3.0], "O104": [2.52, 7.84, 2.78], "O105": [3.44, 2.08, 9.29], "O107": [5.24, 6.67, 9.97], "C110": [6.35, 4.03, 6.3]}}, {"charge": "−1", "unpaired_electrons": 1, "carriers": "on or beside the defect", "formation_energy_in_r2scan_ev": 11.2, "correction_included_in_hse06_ev": 0.08, "bonds_of_the_added_C": "La at 2.21, La at 2.46, La at 2.47, La at 2.48 Å", "atoms_with_most_spin": [{"atom": "C110", "spin": 0.71}, {"atom": "La24", "spin": 0.13, "from_the_added_atom_angstrom": 2.2, "bonds": "C at 2.21, O at 2.47, O at 2.53, O at 2.55, O at 2.61, O at 2.66, O at 3.08 Å"}], "unpaired_electrons_tried_in_either_method": [1], "starts": {"HSE06": 1, "r²SCAN": 12}, "largest_force_ev_per_angstrom": 0.016}, {"charge": "−2", "unpaired_electrons": 0, "lowest_of_the_charges_tried_at_fermi_levels": "above 3.70 eV", "formation_energy_in_r2scan_ev": 14.06, "correction_included_in_hse06_ev": 0.32, "bonds_of_the_added_C": "La at 2.25, La at 2.36, La at 2.37, La at 2.38 Å", "unpaired_electrons_tried_in_either_method": [0], "starts": {"HSE06": 1, "r²SCAN": 7}, "largest_force_ev_per_angstrom": 0.017, "relaxed_positions_of_atoms_that_moved_over_0.15_angstrom": {"O96": [6.96, 3.82, 9.24], "O107": [5.32, 6.57, 9.97]}}]}